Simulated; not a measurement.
{"formula": "Cs2KYCl6", "space_group": "P2_1/c", "property": "refractive index and optical absorption", "method": {"name": "r²SCAN+rVV10 by independent particles, moved to HSE06's gap, without excitons, local fields, phonons or spin–orbit coupling", "program": "dft", "known_error": "In our tests on 54 crystals with direct gaps over 1.2 eV, it missed the refractive index measured below the gap by 3% on average, while Abbe numbers were about a quarter too high, and absorption near the edge was often only half the measured."}, "notes": ["The onsets rest on HSE06's gap, which is too narrow in such halides, and leave out excitons, which lower a real edge and so take back part of that error. In our tests on five, that gap lay from 1.5 eV under the measured edge of absorption to 0.3 above it.", "The remaining notes are on the crystal's structure and ground state.", "The gap of a halide in r²SCAN+rVV10 is typically 25 to 35% too narrow, by our tests."], "caution": "The crystal's structure or ground state is in some doubt; see the notes after the results.", "values": {"refractive_index_at_long_wavelengths": 1.63, "electronic_permittivity": 2.65, "refractive_index_at_589_nm": 1.65, "birefringence_at_long_wavelengths": 0.003, "birefringence_at_589_nm": 0.003, "abbe_number": 46, "onset_of_direct_absorption_at_1_per_μm_eV": 6.89, "onset_above_band_gap_eV": 0.14, "onset_of_direct_absorption_at_10_per_μm_eV": 7.02, "direct_absorption_at_589_nm_per_μm": 0, "efficiency_of_an_ideal_solar_cell_0.5_μm_thick_by_direct_absorption_percent": 0.0}, "structure": {"cell": {"a": 7.731, "b": 7.849, "c": 13.54, "beta": 124.96}, "sites": [["Cs", "4e", 0.2602, 0.0435, 0.7501], ["K", "2a", 0, 0, 0], ["Y", "2d", 0.5, 0, 0.5], ["Cl", "4e", 0.2096, 0.0063, 0.2665], ["Cl", "4e", 0.2542, 0.6911, 0.0301], ["Cl", "4e", 0.339, 0.2244, 0.0283]], "relaxed_in": "r²SCAN+rVV10", "starting_structure": "a calculated one from the Alexandria database"}, "ground_state": {"method": "r²SCAN+rVV10", "program": "dft", "energy_above_hull_meV_per_atom": 2, "magnetic_order": "none"}, "notes_on_the_results": {"notes": ["Every transition is moved up by 0.94 eV, which makes the least direct gap 6.78 eV, as in HSE06. The band gap in HSE06 is 6.75 eV, and without phonons nothing is absorbed between the two.", "The transition across r²SCAN+rVV10's least direct gap, at Γ, is forbidden or nearly so: its Kane energy 2|p|²/m is under 0.01 eV. The first transition at that point whose mean Kane energy is 1 eV or more lies 0.14 eV higher.", "The polarisations' onsets lie close together: their spread, from where one reaches 1 per μm to where all do, is 0.02 eV.", "Up to 14 eV, the mean ε₂, smoothed by 0.1 eV, has peaks of 4.4 at 7.4 eV, 4.0 at 10.0 eV and 2.4 at 12.6 eV.", "The remaining notes are on the crystal's structure and ground state.", "Learned potentials relaxed some other structures of this formula and put them higher, and DFT didn't calculate them, so one may still be lower."]}, "run_times": {"this_property": ["HSE06 single point with band energies (20 atoms, 8 k-points, bands at 5 k-points): 33 s on 16 vCPUs (Intel Xeon).", "r²SCAN+rVV10 single point with independent-particle optics (20 atoms, 24 k-points, 12-point k-mesh for the optics, 215 bands, k·p interpolation between the k-points): 3.2 min on 4 vCPUs (Intel Xeon).", "r²SCAN+rVV10 single point with independent-particle optics (20 atoms, 24 k-points, 1 k-point for the optics, 80 empty bands): 24 s on 16 vCPUs (Intel Xeon).", "Together these used 28 vCPU-minutes."]}}